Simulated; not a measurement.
{"formula": "Rb2NbOCl5", "space_group": "I4mm", "property": "relaxed structure and formation energy", "method": {"name": "r²SCAN+rVV10", "program": "dft"}, "notes": ["A learned potential took the relaxation's first steps, and DFT finished it. No distortion of lower symmetry was looked for, except any that an order of spins or orbitals brings, so the crystal may be unstable against one.", "The hull is built from a list of measured and predicted phases of these elements, in the same method. Most of those were relaxed by a learned potential and then loosely by DFT, which in a few left the potential's cell as it was.", "In our tests the cohesive energies of 22 transition metals missed by 0.4 eV per atom on average, and a compound carries its elements' errors in proportion.", "A label such as Cl1 counts that element's sites, in the structure's order.", "The formation energy is relative to bcc Rb, bcc Nb, O₂ molecules and Cl₂ molecules.", "Our list of phases has no other structure of this formula, so none was compared.", "The gap of a halide in r²SCAN+rVV10 is typically 25 to 35% too narrow, by our tests."], "structure": {"cell": {"a": 6.874, "c": 10.078}, "sites": [["Rb", "4b", 0, 0.5, 0], ["Nb", "2a", 0, 0, 0.229], ["O", "2a", 0, 0, 0.058], ["Cl", "2a", 0, 0, 0.4899], ["Cl", "8c", 0.2473, 0.2473, 0.2525]], "relaxed_in": "r²SCAN+rVV10", "before_relaxation": {"source": "a calculated one from the Alexandria database", "space_group": "I4mm", "cell": {"a": 7.096, "c": 10.603}, "sites": [["Rb", "4b", 0, 0.5, 0], ["Nb", "2a", 0, 0, 0.2318], ["O", "2a", 0, 0, 0.0657], ["Cl", "2a", 0, 0, 0.4831], ["Cl", "8c", 0.2417, 0.2417, 0.2534]]}}, "values": {"formation_energy_eV_per_atom": -2.157, "energy_above_hull_meV_per_atom": 0, "cohesive_energy_eV_per_atom": 4.14, "band_gap_eV": 2.27, "gap_is_direct": false, "least_direct_gap_eV": 2.3, "density_g_per_cm3": 3.19, "volume_Å3_per_atom": 26.45, "magnetic_order": "none", "dimensions_of_bonding": 3, "is_polar": true, "nearest_neighbours_Å": {"Nb–O": 1.72, "Nb–Cl": 2.42, "Rb–Cl": 3.44}, "neighbours": {"Rb": "10 Cl (2 at 3.44, 4 at 3.48 and 4 at 3.52 Å) and 2 O at 3.49 Å [RbCl₁₀O₂ cuboctahedron]", "Nb": "1 O at 1.72 Å and 5 Cl (4 at 2.42 and 1 at 2.63 Å) [NbOCl₅ octahedron, uneven bonds, angles 84 to 96°]", "O": "1 Nb at 1.72 Å and 4 Rb at 3.49 Å", "Cl1": "1 Nb at 2.63 Å and 4 Rb at 3.44 Å", "Cl2": "1 Nb at 2.42 Å and 4 Rb (2 at 3.48 and 2 at 3.52 Å)"}, "lowest_mixture_of_other_formulas": [{"formula": "Rb2Nb3O5Cl7", "space_group": "C2/c", "share_of_atoms": 0.378, "formation_energy_eV_per_atom": -2.375, "structure_is_from": "the Materials Project"}, {"formula": "RbNbCl6", "space_group": "C2/c", "share_of_atoms": 0.356, "formation_energy_eV_per_atom": -1.826, "structure_is_from": "the Materials Project"}, {"formula": "RbCl", "space_group": "Pm-3m", "share_of_atoms": 0.267, "formation_energy_eV_per_atom": -2.282, "structure_is_from": "the Materials Project"}], "energy_above_that_mixture_meV_per_atom": -2}, "notes_on_the_results": {"notes": ["The RbCl in the mixture lies 5 meV per atom below its usual form, which is in space group Fm-3m (COD 9009736).", "No moments survive from a start with parallel spins.", "The band gap is indirect, from Γ to the zone-boundary point k = (0, 0, 1). The least direct gap lies at Γ. Here k is in the reciprocal axes of the conventional cell."], "on_the_method": {"known_error": "On compounds with a large volume per atom in our tests, it missed measured formation enthalpies by 0.06 eV per atom and volumes by 1.7% on average. Its competing phases and elements may have used any of our builds. Put on one zero, their energies agreed within 0.13 meV per atom in nine of ten, but about one magnetic run in fifty ended in another state."}}, "run_times": {"relaxation_and_ground_state": ["The learned potential PET-MAD, first guess at the structure, which DFT may not use (9 atoms): 14 s on 4 vCPUs (Intel Xeon).", "r²SCAN+rVV10 single point, 2 runs (9 atoms): 10 s (75 k-points, spin-polarised) and 19 s (200 k-points) on 4 vCPUs.", "r²SCAN+rVV10 relaxation (9 atoms, 75 k-points, 6 steps): 12 s on 4 vCPUs (AMD EPYC).", "r²SCAN+rVV10 single point with band energies, 2 runs (9 atoms, 75 k-points): 6 s (bands at 6 k-points) and 12 s (bands at 34 k-points) on 4 vCPUs (AMD EPYC).", "Together these used 4.9 vCPU-minutes."]}}